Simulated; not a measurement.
{"formula": "C9H25NOPbSi2", "space_group": "P-1", "property": "spin–orbit splittings at the band edges", "method": {"name": "r²SCAN with spin–orbit coupling", "program": "dft", "known_error": "In our tests on 11 semiconductors with no atom heavier than tellurium, r²SCAN's split-off energies were typically 5% under the measured ones (in Carrier and Wei, arXiv:cond-mat/0403409), while its gaps are usually too narrow, and its spin splittings have had only one test against measurement (Sakano et al., arXiv:1205.3005)."}, "notes": ["The bands, and so the gap, were made self-consistent with spin–orbit coupling, with no atom moved.", "The crystal has an inversion, which with time reversal keeps every level twofold, so no band's spins are split.", "Coordinates of k are in the reciprocal axes of the conventional cell.", "The remaining notes are on the crystal's structure and ground state.", "In a crystal of molecules, the gap in r²SCAN+rVV10 was typically 35 to 45% narrower than by G₀W₀ in our tests.", "With spin–orbit coupling a gap in r²SCAN+rVV10 is usually too narrow, so it needn't be nearer the real one than the gap without."], "values": {"r²SCAN_gap_without_the_coupling_eV": 3.65, "r²SCAN_gap_with_the_coupling_eV": 3.46, "valence_top_at": "near k = (0.42, 0.33, 0.58)", "conduction_bottom_at": "zone-boundary point k = (0.5, 0, 0.5)", "valence_spin_splitting_meV": 0, "valence_spin_splitting_coefficient_α_eV_Å": 0, "conduction_spin_splitting_meV": 0, "conduction_spin_splitting_coefficient_α_eV_Å": 0}, "structure": {"cell": {"a": 7.182, "b": 10.369, "c": 11.415, "alpha": 86.29, "beta": 70.69, "gamma": 70.79}, "sites": [["N", "2i", 0.1579, 0.285, 0.2795], ["H", "2i", 0.028, 0.933, 0.7854], ["H", "2i", 0.0421, 0.1865, 0.717], ["H", "2i", 0.0532, 0.3275, 0.7907], ["H", "2i", 0.0694, 0.0621, 0.0506], ["H", "2i", 0.1295, 0.5141, 0.8685], ["H", "2i", 0.1311, 0.6394, 0.9636], ["H", "2i", 0.1706, 0.0015, 0.3983], ["H", "2i", 0.1508, 0.7416, 0.1395], ["H", "2i", 0.1294, 0.109, 0.5242], ["H", "2i", 0.2417, -0.0037, 0.136], ["H", "2i", 0.2669, 0.6297, 0.8036], ["H", "2i", 0.277, 0.5255, 0.2414], ["H", "2i", 0.2437, 0.7724, 0.3895], ["H", "2i", 0.2997, 0.2573, 0.9182], ["H", "2i", 0.3149, 1.0103, 0.7648], ["H", "2i", 0.3686, 0.9742, 0.466], ["H", "2i", 0.3542, 0.3715, 0.0006], ["H", "2i", 0.3904, 0.2737, 0.5083], ["H", "2i", 0.3659, 0.794, 0.6089], ["H", "2i", 0.3357, 0.8729, 0.8641], ["H", "2i", 0.4254, 0.7158, 0.2394], ["H", "2i", 0.4392, 0.6093, 0.3652], ["H", "2i", 0.4884, 0.194, -0.0067], ["H", "2i", 0.4579, 0.3652, 0.3728], ["H", "2i", 0.4672, -0.0097, 0.862], ["Pb", "2i", 0.1251, 0.5581, 0.5942], ["Si", "2i", 0.1234, 0.2528, 0.1433], ["Si", "2i", 0.3518, 0.1725, 0.328], ["C", "2i", 0.0524, 0.7178, 0.2282], ["C", "2i", 0.1005, 0.0785, 0.1351], ["C", "2i", 0.1242, 0.6205, 0.8722], ["C", "2i", 0.1841, 0.6212, 0.2984], ["C", "2i", 0.2466, 0.0527, 0.4395], ["C", "2i", 0.3316, 0.6831, 0.3248], ["C", "2i", 0.3374, 0.2704, 0.0011], ["C", "2i", 0.4229, 0.9344, 0.8037], ["C", "2i", 0.4689, 0.2632, 0.4077], ["O", "2i", 0.0497, 0.5902, 0.412]], "relaxed_in": "r²SCAN+rVV10", "starting_structure": "a measured one from the Crystallography Open Database"}, "ground_state": {"method": "r²SCAN+rVV10", "program": "dft", "energy_above_hull_meV_per_atom": 122, "magnetic_order": "none"}, "notes_on_the_results": {"notes": ["Without the coupling, neither edge is a threefold level that lies clear of the other bands, so no split-off energy is given.", "The remaining notes are on the crystal's structure and ground state.", "Its volume ends 5% smaller than in the measured structure from which it began. The calculation leaves out thermal and zero-point expansion."]}, "run_times": {"this_property": ["r²SCAN single point, 2 runs (78 atoms): 10 s (16 k-points) and 42 s (60 k-points) on 16 vCPUs (Intel Xeon).", "r²SCAN single point with band energies, 2 runs (78 atoms, 16 k-points): 35 s (bands at 62 k-points) and 68 s (bands at 96 k-points) on 16 vCPUs (Intel Xeon).", "r²SCAN+SOC single point with band energies (78 atoms, 16 k-points, with a search for the band edges over many further k-points): 52 s on 16 vCPUs (Intel Xeon).", "Together these used 55 vCPU-minutes."]}}